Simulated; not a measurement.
{"formula": "NaTl2PuF6", "space_group": "C2/m", "property": "relaxed structure and formation energy", "method": {"name": "r²SCAN", "program": "dft", "known_error": "On compounds of Pa to Cm in our tests, with or without rVV10, it missed over 50 measured formation enthalpies by 0.07 to 0.08 eV per atom and 147 volumes by 2.2% on average."}, "notes": ["A learned potential took the relaxation's first steps, and DFT finished it. No distortion of lower symmetry was looked for, except any that an order of spins or orbitals brings, so the crystal may be unstable against one.", "The values with spin–orbit coupling rest on a further run, with no atom moved and the spins started along c. All the others leave it out. With Pa to Cm we haven't tested the coupling's effect on the formation energy against measurement, and it can differ much between functionals and between programs.", "The hull is built from a list of measured and predicted phases of these elements, in the same method. Most of those were relaxed by a learned potential and then loosely by DFT, which in a few left the potential's cell as it was.", "In our tests the cohesive energies of Th to Cm missed by up to 1 eV per atom.", "Without spin–orbit coupling, which lowers free atoms of Tl, Pb, Bi and Po, the cohesive energy is too high.", "The density takes Pu's mass number as 244.", "A label such as F1 counts that element's sites, in the structure's order.", "The formation energy is relative to bcc Na, hcp Tl, distorted δ-Pu (not its usual form, antiferromagnetic in r²SCAN, unlike the real metal) and F₂ molecules.", "Our list of phases has no other structure of this formula, so none was compared.", "A partly filled 5f shell has several states in r²SCAN, and a calculation can end in one that is up to 0.1 eV per atom above the lowest, with another gap and another ranking of the magnetic orders.", "The moments on plutonium are the spins alone, without the orbital moment, which opposes the spin and is usually as large or larger. The real moments on plutonium, and their order, may be quite different, or they may vanish. With five 5f electrons plutonium's real moment is about 1 μB at most, and with six it is zero, so a larger spin here doesn't mean a larger real moment.", "Plutonium has no stable isotope, so this crystal is radioactive.", "With spin–orbit coupling a gap in r²SCAN is usually too narrow, so it needn't be nearer the real one than the gap without.", "r²SCAN can choose the wrong magnetic order, or give one to a crystal that really has none."], "caution": "Some of these results are doubtful; see the notes after them.", "structure": {"cell": {"a": 10.726, "b": 6.183, "c": 6.491, "beta": 123.37}, "sites": [["Na", "2a", 0, 0, 0], ["Tl", "4i", 0.2623, 0, 0.7875], ["Pu", "2d", 0, 0.5, 0.5], ["F", "4i", 0.2488, 0, 0.3076], ["F", "8j", 0.0526, 0.2584, 0.807]], "relaxed_in": "r²SCAN", "before_relaxation": {"source": "a calculated one from the Alexandria database", "space_group": "C2/m", "cell": {"a": 11.041, "b": 6.376, "c": 6.558, "beta": 124.8}, "sites": [["Na", "2a", 0, 0, 0], ["Tl", "4i", 0.2576, 0, 0.7764], ["Pu", "2d", 0, 0.5, 0.5], ["F", "4i", 0.2544, 0, 0.331], ["F", "8j", 0.0497, 0.2579, 0.8002]]}}, "values": {"formation_energy_eV_per_atom": -2.963, "energy_above_hull_meV_per_atom": 58, "cohesive_energy_eV_per_atom": 4.34, "band_gap_eV": 0.49, "gap_is_direct": false, "least_direct_gap_eV": 0.59, "density_g_per_cm3": 7.3, "volume_Å3_per_atom": 17.98, "magnetic_order": "ferromagnetic", "kind_of_order_is_decided_in_this_method": false, "net_moment_μB_per_formula_unit": 5.0, "formation_energy_with_spin_orbit_eV_per_atom": -2.911, "band_gap_with_spin_orbit_eV": 0.0, "dimensions_of_bonding": 3, "is_polar": false, "nearest_neighbours_Å": {"Pu–F": 2.26, "Na–F": 2.28, "Tl–F": 2.71}, "neighbours": {"Na": "6 F (4 at 2.28 and 2 at 2.29 Å) [NaF₆ octahedron]", "Tl": "7 F at 2.71 to 3.14 Å [3 more F at 3.39 to 3.46 Å]", "Pu": "6 F (2 at 2.26 and 4 at 2.30 Å) [PuF₆ octahedron, angles 81 to 99°]", "F1": "1 Pu at 2.26 Å, 1 Na at 2.29 Å and 3 Tl (1 at 3.04 and 2 at 3.14 Å)", "F2": "1 Na at 2.28 Å, 1 Pu at 2.30 Å and 2 Tl at 2.71 and 2.82 Å"}, "shortest_distances_of_other_pairs_Å": {"Na–Tl": 3.75, "Tl–Pu": 3.86}, "lowest_mixture_of_other_formulas": [{"formula": "PuF3", "space_group": "P6_3cm", "share_of_atoms": 0.4, "formation_energy_eV_per_atom": -4.194, "structure_is_by_analogy": true}, {"formula": "TlF", "space_group": "Pbcm", "share_of_atoms": 0.4, "formation_energy_eV_per_atom": -1.882, "structure_is_from": "the Materials Project"}, {"formula": "NaF", "space_group": "Fm-3m", "share_of_atoms": 0.2, "formation_energy_eV_per_atom": -2.951, "structure_is_from": "the Materials Project"}], "energy_above_that_mixture_meV_per_atom": 58}, "notes_on_the_results": {"notes": ["The lowest orders that were compared lie within 1 meV per magnetic atom of each other, so in this method the crystal would order only below about 10 K, if at all, unless other pairs of spins couple more strongly.", "Through its 6 F, Na shares edges with 6 Tl, and corners with 2 Tl and 6 Pu. Through its 7 F, Tl shares edges with 3 Na, 4 Tl and 3 Pu, and corners with 1 Na, 2 Tl and 1 Pu. Through its 6 F, Pu shares edges with 6 Tl, and corners with 6 Na and 2 Tl.", "The magnetic order is undecided, since the lowest states are too close to rank with confidence.", "The gap depends on the order: in r²SCAN and on the same k-points, another state, with opposed spins and no net moment, has a gap that is 0.10 eV wider.", "The band gap is indirect, from Γ to the zone-boundary point k = (1, 0, 0). Both edges of the gap belong to the majority spin. The least direct gap within one spin lies at the zone-boundary point k = (1, 0, 0). r²SCAN puts the filled 5f levels of plutonium too high and the empty ones too low, so the real gap may be much wider than r²SCAN's, as it was by 1.5 to 2 eV in our tests of three dioxides. Here k is in the reciprocal axes of the conventional cell.", "With spin–orbit coupling it has no gap, as the valence and conduction bands, of both spins together, touch."]}, "run_times": {"relaxation_and_ground_state": ["The learned potential PET-OMat, first guess at the structure, which DFT may not use (10 atoms): 9 s on 4 vCPUs (Intel Xeon).", "r²SCAN single point, 6 runs (spin-polarised): from 20 s (10 atoms, 4×4×4 k-mesh, light settings) to 53 s (20 atoms, 36 k-points, light settings) on 4 vCPUs (Intel Xeon), summing to 3.4 min.", "r²SCAN single point, 3 runs (spin-polarised): from 19 s to 27 s (both of those: 20 atoms, 32 k-points, light settings) on 16 vCPUs (Intel Xeon), summing to 70 s.", "r²SCAN relaxation, 3 runs (spin-polarised): from 42 s (10 atoms, 6×6×6 k-mesh, 2 steps) to 2.8 min (10 atoms, 5×5×5 k-mesh, 14 steps) on 16 vCPUs (Intel Xeon), summing to 5.1 min.", "r²SCAN single point with band energies, 3 runs (10 atoms, 6×6×6 k-mesh, spin-polarised): from 28 s (bands at 33 k-points) to 39 s (bands at 220 k-points) on 16 vCPUs (Intel Xeon), summing to 97 s.", "r²SCAN single point with band energies (10 atoms, 4×4×4 k-mesh, bands at 15 k-points, spin-polarised): 47 s on 4 vCPUs (Intel Xeon).", "r²SCAN+SOC single point with band energies (10 atoms, 4×4×4 k-mesh, bands at 15 k-points): 66 s on 16 vCPUs (Intel Xeon).", "Together these used 2.7 vCPU-hours."]}}